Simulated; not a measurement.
{"formula": "Li2Fe(HPO4)(PO4)", "space_group": "P2_1", "property": "magnetic ground state among collinear orders", "method": {"name": "r²SCAN+U (U = 2.5 eV on Fe)", "program": "dft", "known_error": "On oxides and halides with a U in our tests, it told rightly whether a magnet has a net moment or is an antiferromagnet in 158 of 184, missed measured ordered moments by 0.3 μB on average, and gave an order to 10 of 11 that really have none. Its competing phases and elements may have used any of our builds. Put on one zero, their energies agreed within 0.13 meV per atom in nine of ten, but about one magnetic run in fifty ended in another state."}, "notes": ["The moments are spins alone, and a site's is that within a sphere whose radius is about 0.4 of its atom's shortest bond.", "A label such as O2 counts that element's sites, in the structure's order.", "In our tests on oxides, the gap in r²SCAN with a U missed measured ones by 0.5 eV on average, and was about as often too wide as too narrow."], "caution": "Some of these results are doubtful; see the notes after them.", "values": {"magnetic_order": "antiferromagnetic", "kind_of_order_is_decided_in_this_method": true, "net_moment_μB_per_formula_unit": 0.0, "site_moments_μB": {"Fe": [4.05, -4.05], "O2": [0.07, -0.07], "O3": [0.06, -0.06], "O4": [0.07, -0.07], "O5": [0.05, -0.05], "O6": [0.08, -0.08], "O7": [0.06, -0.06]}, "list_of_orders": [{"order": "the ground state's order (spins opposed in none of the Fe–Fe pairs at 4.82 Å, all at 5.57 Å and all at 5.65 Å)", "energy_meV_per_magnetic_atom": -9.0}, {"order": "spins opposed in all of the Fe–Fe pairs at 4.82 Å, none at 5.57 Å and none at 5.65 Å", "energy_meV_per_magnetic_atom": -6.5}, {"order": "spins opposed in none of the Fe–Fe pairs at 4.82 Å, all at 5.57 Å and none at 5.65 Å", "energy_meV_per_magnetic_atom": -5.6}, {"order": "spins opposed in all of the Fe–Fe pairs at 4.82 Å, none at 5.57 Å and all at 5.65 Å", "energy_meV_per_magnetic_atom": -5.1}, {"order": "parallel spins", "energy_meV_per_magnetic_atom": 0}]}, "structure": {"cell": {"a": 4.824, "b": 8, "c": 7.506, "beta": 104.22}, "sites": [["Li", "2a", 0.1299, 0, 0.0914], ["Li", "2a", 0.3542, 0.2644, 0.4101], ["Fe", "2a", 0.2481, 0.6322, 0.2549], ["H", "2a", 0.2822, 0.6473, 0.7641], ["P", "2a", 0.1188, 0.98, 0.4821], ["P", "2a", 0.3833, 0.2893, 0.0113], ["O", "2a", 0.0005, 0.5738, 0.6981], ["O", "2a", 0.1048, 0.4557, 0.4046], ["O", "2a", 0.1391, 0.1766, 0.91], ["O", "2a", 0.2364, 0.8094, 0.4403], ["O", "2a", 0.2662, 0.4554, 0.0614], ["O", "2a", 0.3659, 0.0873, 0.5945], ["O", "2a", 0.39, 0.8113, 0.0971], ["O", "2a", 0.4885, 0.6966, 0.8012]], "relaxed_in": "r²SCAN+U (U = 2.5 eV on Fe)", "starting_structure": "a calculated one from the Materials Project"}, "ground_state": {"method": "r²SCAN+U", "program": "dft", "energy_above_hull_meV_per_atom": 0}, "notes_on_the_results": {"notes": ["By their coarse meshes of k-points, the list's energies can be several meV off.", "Spins are parallel out to 4.82 Å, and opposed in all of the Fe–Fe pairs at 5.57 Å and in all at 5.65 Å. The spins form alternating (010) layers, 4.0 Å apart.", "This is the lowest state found from 11 collinear starts. The list's distances and energies, per Fe, are from rougher runs with fewer k-points, on the structure relaxed from parallel spins. With the full k-points, and relaxed only where that promised a gain, this state lies 9.0 meV per Fe below parallel spins. Relaxing this order promised next to no gain, so its structure is the one to which the parallel start relaxed. The list leaves out further states, from −4.8 up."]}}